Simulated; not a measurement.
{"formula": "Ti6BN3", "space_group": "P2_1/m", "property": "orbital make-up of the electronic states", "method": {"name": "r²SCAN, with Löwdin's projections of the states", "program": "our DFT code", "known_error": "In our tests on 61 crystals, our DFT code and VASP agreed within 0.05 eV on a centre and 1 point on a share nine times in ten, but another choice of orbitals often changes a share by 10 to 60% of itself, and typically moves a centre by 0.1 eV, or by 0.3 for an early metal's d and 0.7 for a metal's p."}, "notes": ["Our DFT code projects the states on free atoms' orbitals, made orthogonal by Löwdin's method, and our own script averages over energy, so counts and shares are approximate.", "A shell's centre is the mean energy of the middle 80% of its filled states, over all its element's atoms, and its marks are the means around their 10% and 90% points. Its count includes its share of the bonds, so a formally empty shell has one too.", "What a shell has below the lowest energy that is counted, as in the 2s bands of N, O and F, is left out, so its count can be short.", "Energies are from the Fermi level, and states are counted down to −12 eV. A shell may have gaps between its marks, so its centre is a mean and needn't be a level. Weight in a distant band can pull a mark far out, and the centre too.", "Densities of states are of both spins, and are converged to about 5%, except beside narrow peaks and in dips. Those at the Fermi level are averaged over about 0.1 eV, so beside a steep edge they take in its tail.", "The rest of the states lies in shells that aren't named, such as most elements' outer s, or in no orbital, as between the atoms. Most metals' empty p shells aren't projected on, so their neighbours' counts and shares take in part of that weight."], "structure": {"cell": {"a": 9.009, "b": 3.004, "c": 9.327, "beta": 115.51}, "sites": [["Ti", "2e", 0.0415, 0.25, 0.3988], ["Ti", "2e", 0.254, 0.25, 0.7703], ["Ti", "2e", 0.4174, 0.25, 0.5749], ["Ti", "2e", 0.437, 0.25, 0.1166], ["Ti", "2e", 0.7688, 0.25, 0.7272], ["Ti", "2e", 0.8923, 0.25, 0.0662], ["B", "2e", 0.7838, 0.25, 0.4326], ["N", "2e", 0.0242, 0.25, 0.773], ["N", "2e", 0.4089, 0.25, 0.3413], ["N", "2e", 0.6552, 0.25, 0.062]], "relaxed_in": "r²SCAN", "starting_structure": "a calculated one from the Alexandria database"}, "values": {"filled_shells": {"Ti 3d": {"electrons_per_atom": 2.7, "centre_eV": -2.29, "lower_mark_eV": -5.7, "upper_mark_eV": -0.3}, "B 2p": {"electrons_per_atom": 2.7, "centre_eV": -2.43, "lower_mark_eV": -4.5, "upper_mark_eV": -1.2}, "N 2p": {"electrons_per_atom": 4.1, "centre_eV": -5.15, "lower_mark_eV": -6.3, "upper_mark_eV": -3.9}}, "states_at_the_fermi_level_per_eV_per_atom": 0.51, "mean_states_per_eV_per_atom_in_ranges_from_the_fermi_level": {"−1.5 to 0 eV": 0.63, "−0.3 to 0 eV": 0.58, "0 to 0.3 eV": 0.43, "0 to 1.5 eV": 0.5}, "shares_at_the_fermi_level_percent": {"Ti 3d": 85, "N 2p": 4, "B 2p": 4, "the rest": 6}, "states_at_the_fermi_level_per_eV_per_atom_of_its_element": {"Ti 3d": 0.72, "B 2p": 0.21, "N 2p": 0.075}}, "ground_state": {"method": "r²SCAN", "program": "our DFT code", "energy_above_hull_meV_per_atom": 98, "magnetic_order": "none"}, "notes_on_the_results": {"notes": ["Within 1.5 eV of the Fermi level the density of states, per eV and atom and averaged over about 0.1 eV, is highest (0.74) at −1.40 eV. It stays above half of that from −1.68 to +0.28 eV, which reaches beyond those 1.5 eV. Within 1.5 eV of the Fermi level it is lowest (0.35) at +0.40 eV."]}, "run_times": {"this_property": ["Our DFT code, r²SCAN single point with density of states (20 atoms, 300 k-points, 1,408-point k-mesh for the density of states): 80 s on 16 vCPUs (AMD EPYC)."]}}